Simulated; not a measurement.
{"formula": "GeSi3", "space_group": "P-4m2", "property": "core-level binding energy in X-ray photoemission", "of": {"line": "Si 2p3/2"}, "method": {"name": "HSE06 without the valence electrons' spin–orbit coupling, with a core electron taken out of one atom in a supercell of 32 atoms, and the valence electrons relaxed (ΔSCF)", "program": "dft", "known_error": "In our tests without moments, this calculation in HSE06 missed 25 measured lines of B to Ti by 0.45 eV on average, mostly on the low side."}, "notes": ["The hole leaves the supercell charged. The DFT code adds 0.19 eV for its periodic images, with the electrons' permittivity of 12.3 that it gives in r²SCAN.", "Counted from the valence band's top, an energy tells as much of that top as of the atom's charge, and a spectrum that is counted from the Fermi level would lie higher.", "The sites of Si are numbered as the structure lists them, and a value without a site is the mean over its atoms.", "The energies are the calculation's own, with no measured line to set their scale. In the supercell, the DFT code's search for a lower state of the electrons was off. Satellites, vibrations and surfaces are left out."], "structure": {"cell": {"a": 3.885, "c": 5.493}, "sites": [["Ge", "1a", 0, 0, 0], ["Si", "1c", 0.5, 0.5, 0.5], ["Si", "2g", 0, 0.5, 0.2549]], "relaxed_in": "r²SCAN", "starting_structure": "an ordered model of a disordered alloy, made by putting other elements into a structure from the Materials Project or the Crystallography Open Database and relaxing it with the learned potential PET-OMat"}, "values": {"binding_energy_from_the_valence_band_top_eV": 99.01, "binding_energy_from_the_valence_band_top_by_site_eV": {"Si1": 98.99, "Si2": 99.03}, "counted_from": "the valence band's top"}, "ground_state": {"method": "r²SCAN", "program": "dft", "energy_above_hull_meV_per_atom": 8, "magnetic_order": "none"}, "notes_on_the_results": {"notes": ["The same calculation in plain r²SCAN gives a mean of 100.89 eV. Part of that difference is the core's own, and alike in all of the element's crystals.", "The remaining notes are on the crystal's structure and ground state.", "At its size, the gap in r²SCAN is typically 20 to 40% too narrow, by our tests, and can be under half the real one."]}, "run_times": {"this_property": ["HSE06 single point (4 atoms, 128 k-points): 9 s on 16 vCPUs (AMD EPYC).", "r²SCAN DFPT permittivity and Born charges with their ground state (4 atoms, 392 k-points, 2,304-point k-mesh for the density and further k-points of its own for the field's response): 27 s on 4 vCPUs (AMD EPYC).", "pydefect, image-charge correction: 2 s on 4 vCPUs (AMD EPYC).", "HSE06 ΔSCF core-level binding energy from a ground state and a spin-polarised core-hole run, 2 runs (32 atoms, 16 k-points): 6.4 to 10 min each on 16 vCPUs (AMD EPYC).", "r²SCAN single point (4 atoms, 128 k-points): 5 s on 4 vCPUs (AMD EPYC).", "r²SCAN ΔSCF core-level binding energy from a ground state and a spin-polarised core-hole run, 2 runs (32 atoms, 16 k-points): 28 to 29 s each on 16 vCPUs (AMD EPYC).", "Together these used 4.7 vCPU-hours."]}}